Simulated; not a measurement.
{"formula": "Y5Sn3", "space_group": "P6_3/mcm", "property": "relaxed structure and ground state", "method": {"name": "r²SCAN0", "program": "dft", "in_general": "The crystal is relaxed with density functional theory in a plane-wave PAW code, using r²SCAN0, a hybrid of r²SCAN with a quarter of exact exchange, with spin. DFT starts from a learned potential's guess (PET-MAD or PET-OMat) where that lies near the starting structure, and from the starting structure too where the guess goes far. A few collinear magnetic orders are tried wherever a moment survives, and the relaxation keeps the starting symmetry unless such an order lowers it. All this is at 0 K, for perfectly ordered crystals, without zero-point energy, spin–orbit coupling, a Hubbard U or long-range dispersion forces. Here r²SCAN relaxes each crystal first and searches its magnetic orders. r²SCAN0 then relaxes it again on a coarser k-mesh, and its energy is corrected to the usual mesh by the change that r²SCAN shows between the two. In HSE06, where we tested it, that leaves an error of about 2 meV per atom in an insulator, and up to 20 in a metal. Where both functionals give a crystal no moments and a gap of over 0.15 eV, and r²SCAN shows that the coarser mesh displaces its structure, that is corrected in the same way."}, "notes": ["r²SCAN0 began from r²SCAN's result, and ran on a coarser k-mesh. Its energy is corrected to the usual mesh by the change that r²SCAN shows between the two, which in a metal leaves it uncertain by 5 to 20 meV per atom."], "values": {"volume_Å3_per_atom": 28.47, "density_g_per_cm3": 5.84, "formation_energy_eV_per_atom": -0.916, "band_gap_eV": 0.0, "magnetic_order": "none"}, "structure": {"cell": {"a": 8.933, "c": 6.592}, "sites": [["Y", "4d", "1/3", "2/3", 0], ["Y", "6g", 0.24, 0, 0.25], ["Sn", "6g", 0.6058, 0, 0.25]], "relaxed_in": "r²SCAN0", "starting_structure": "a measured one from the Crystallography Open Database", "before_relaxation": {"space_group": "P6_3/mcm", "cell": {"a": 8.902, "c": 6.536}, "sites": [["Y", "4d", "1/3", "2/3", 0], ["Y", "6g", 0.25, 0, 0.25], ["Sn", "6g", 0.61, 0, 0.25]]}}, "measured": ["Measured at an unlisted temperature: a = 8.902 Å and c = 6.536 Å (Acta Chemica Scandinavica 18, 2394, 1964; COD 1527516). The relaxed volume is 1.6% larger. In the measured cell, the relaxed fractional coordinates put every atom within 0.09 Å of its measured place."], "notes_on_the_results": {"notes": ["Relaxed Y₅Sn₃: space group P6_3/mcm, 16 atoms in the primitive cell, 28.47 Å³ per atom, 5.84 g/cm³", "Neighbours: Y1 has 6 Sn at 3.20 Å and 8 Y (2 at 3.30 and 6 at 3.84 Å). Y2 has 5 Sn (2 at 3.07, 1 at 3.27 and 2 at 3.57 Å) and 10 Y (2 at 3.71, 4 at 3.84 and 4 at 3.93 Å). Sn has 9 Y at 3.07 to 3.57 Å. The shortest Sn–Sn distance is 3.80 Å.", "Formation energy: −0.916 eV per atom, from hcp Y (space group P6_3/mmc, antiferromagnetic in the lowest state that our search found in r²SCAN0, unlike the real metal) and grey Sn (space group Fd-3m).", "Magnetism: no moments. r²SCAN gives moments, which didn't survive in r²SCAN0. Weak ones can be lost as a run starts, so that isn't certain.", "r²SCAN had relaxed the crystal to 28.64 Å³ per atom.", "Band gap (r²SCAN0): none, so it is a metal."]}, "run_times": {"this_calculation": ["r²SCAN single point, 8 runs (16 atoms): from 7 s (36 k-points) to 2.2 min (96 k-points, spin-polarised, light settings) on 4 vCPUs (AMD EPYC), summing to 4.8 min.", "r²SCAN single point, 6 runs: from 7 s (16 atoms, 288 k-points) to 73 s (32 atoms, 48 k-points, spin-polarised, light settings) on 16 vCPUs (AMD EPYC), summing to 3.0 min.", "r²SCAN relaxation (16 atoms, 150 k-points, 4 steps): 10 s on 16 vCPUs (AMD EPYC).", "r²SCAN0 single point, 3 runs (16 atoms, 36 k-points): from 4.5 min to 5.7 min (spin-polarised) on 16 vCPUs (AMD EPYC), summing to 15 min.", "r²SCAN0 relaxation (16 atoms, 36 k-points, 4 steps): 5.1 min on 16 vCPUs (AMD EPYC).", "Together these used 6.6 vCPU-hours."]}}